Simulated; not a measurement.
{"title": "HCl breaking the last Ge–Ge back bond of (*Ge)GeH₂(OH), on Ge(111), with one H on each top Ge atom", "sort": "cleavage of the last back bond", "process": "chemical etching, by neutral molecules or atoms in a vacuum, with no ions, light or solvent", "equation": "(*Ge)GeH₂(OH) + HCl(g) → *GeH + GeH₂Cl(OH)(g)", "notation": "A star marks an atom that is bound to the rest of the solid, a dot a dangling bond, and (g) one molecule or atom in the gas.", "surface": "Ge(111), with one H on each top Ge atom. In place of one H, a further Ge atom with H, H and OH was bound to the surface.", "molecules": ["HCl, hydrogen chloride"], "series": [{"series": "A molecule breaks one of a surface atom's bonds (the proton's relay: none; the surface: Ge(111), with one H on each top Ge atom; the site: 1; the bond: to *Ge (a back bond); the atom's end groups: H₂(OH); the atom's bonds to the solid: 1; the added atom: Ge)", "what_changes": "the etchant", "here": "HCl"}, {"series": "A molecule breaks one of a surface atom's bonds (the etchant: HCl; the proton's relay: none; the surface: Ge(111), with one H on each top Ge atom; the site: 1; the bond: to *Ge (a back bond); the atom's bonds to the solid: 1; the added atom: Ge)", "what_changes": "the atom's end groups", "here": "H₂(OH)"}], "method": {"slab": "The slab was cut from the bulk crystal, with 3 bilayers and an H-capped back. The lowest bilayer and its H are held. For this record DFT relaxed all but the 27 held atoms of the slab's 76 (Ge₅₅H₂₀O), in a periodic cell of 12.00 by 12.00 Å at 120° (1.25 nm²) that is 27.5 Å high. The cell's sides and the held atoms' places were set beforehand, with our DFT code, another plane-wave PAW code.", "dft": "Plane-wave PAW DFT in VASP 6.6.1, with a cutoff of 500 eV, a 2×2 mesh of k-points shifted from Γ by 0.5 and 0.5 of a step, Gaussian smearing of 0.01 eV and a dipole correction. Each gas is one molecule in a box, at the same cutoff. The PAW datasets are VASP's Cl_h, Ge_GW, Ge_d, H_GW and O_GW_new, whose projectors are applied in real space on slabs. Of an element's two, the one with the d shell as valence is for its atoms in the bonds that the search named, those that leave, those bound to N, O or F before the step, and a gas's. Structures were converged on r²SCAN+rVV10's own forces, to 0.045 eV/Å unless a doubt says otherwise, by our optimiser, in which a learned potential only chooses the next point. Each energy is then a single point from a fresh start, with its total moment held at a whole number. Where a closed shell on a slab had orbitals that polarise easily, or a narrow gap, a start with opposed moments was tried too, and a triplet if that won, if the gap was narrow or, in r²SCAN+rVV10, if one atom had filled and empty levels close together. A molecule with a small gap was tried at other total moments. Other methods began from r²SCAN+rVV10's moments, and on a slab kept an open shell's total. The lowest state is given, and that search can miss a lower one. The values in HSE06-D3(BJ), rev-vdW-DF2 and RPBE are such single points on r²SCAN+rVV10's structures, and not those methods' own minima or saddles. RPBE has no dispersion term, so can put a state that dispersion binds, as it does a large adsorbed molecule, far too high. The values on a finer k-mesh are single points on the same structures. Short launches in RPBE start each run, seed its spins, and print the charges of r²SCAN+rVV10's orbitals, which they then hold still. Their energies and forces, of which VASP can warn, aren't used. HSE06's exact exchange is on VASP's coarser grid (PRECFOCK = Fast), which by an estimate puts about 1% of such cases off by 0.02 to 0.05 eV, or over 10% of a small value.", "search": "Paths were searched with the potential PET-MAD (PET-MAD-S 1.6, learned from r²SCAN without spin), with D3(BJ) added. From 1 choice of reacting atoms it relaxed 112 poses with the bonds half made, tried to climb from 16 of them to saddles, and drove the bonds from 10 other starts, and found 26 paths, repeats included. 2 of the lowest paths were then tried in DFT. The record gives one that runs downhill from the gas if there is one, and otherwise the lowest, preferring those without side reactions. Each saddle has a negative curvature in DFT, and was followed down on both sides. A lower path, or another reaction altogether, may exist. Any barrier between the gas and the path's start wasn't searched for in DFT. Beside those counts, a second search from 40 new starts, with another learned potential, offered DFT one further path. The path that is given came from it. The lowest product was also sought by a second search, from new starts. DFT also relaxed 2 adsorbed forms that were built with the acid's H aimed at the site's own O. That gave the adsorbed complex.", "clusters": "A value “on a cluster” is the slab's in HSE06-D3(BJ), plus the named method's less HSE06-D3(BJ)'s on H13ClGe5O, which is cut from each structure around the reacting atoms, with H on its 9 cut bonds. A gas is its own cluster. Those runs are PySCF's, all-electron and scalar-relativistic (X2C), with density fitting and no counterpoise correction. The functionals are in x2c-TZVPPall with added diffuse functions, and the VV10 and rVV10 terms are evaluated on densities that were converged without them. CCSD(T) is on restricted Hartree–Fock orbitals in x2c-TZVPPall, with a frozen core, and without the empty natural orbitals that MP2 and HSE06 hardly fill. MP2 adds those orbitals and the step to x2c-QZVPPall with diffuse functions, without extrapolating. Whatever the cluster leaves out, such as most of a molecule's binding by dispersion, stays the hybrid's. As a test of the cut, the change from r²SCAN+rVV10 to HSE06-D3(BJ) in the barrier differs by 0.02 eV between cluster and slab, or 1% of that value. In six steps of deposition, ωB97M-V's values on a cluster lay a mean 0.07 eV (6%) from its values on the whole slab in our DFT code, mostly binding more, and 0.19 eV (25%) for one adsorption.", "zero_point_terms": "They are harmonic, from the vibrations of 11 atoms at and around the reacting bonds, with all the others held. DFT's are from central differences of 0.03 Å, which soften the turning of an X–H, so that a free H₂'s or HF's reads up to about 200i cm⁻¹. "}, "known_errors": ["Where 17 saddles from the same search were set against experiments, mostly for small molecules on silicon and metals, r²SCAN+rVV10's energy from the gas was off by 0.38 eV on average (70% of their mean size), and too low in 16. Against seven measured activation energies of eliminations from silanes, halodisilanes and germanes in the gas, r²SCAN+rVV10 with zero-point terms was off by 0.18 eV on average (8%), and missed our mark on the changes between like reactions (0.28 eV off, or about 100% of their mean size). On those molecules ωB97M-V (7%) and CCSD(T) (5%) met our marks. The highest step of one atom's removal didn't predict the measured activation energies of eight whole etches of Si and SiO₂, and missed our mark. Three of those, all by halogens or their atoms, had a stage for which no path to a stable product was found, and the other five were off by 0.8 eV on average (about 80%). These checks, and any counts of repeated searches, are from calculations in our DFT code, another code. The quickest 26 of 28 steps that were searched afresh in both codes had the same sort of outcome, though in one a search found only a part of the path. Their r²SCAN+rVV10 barriers and other energies differed by a mean 0.018 eV (under 2%), and by at most 0.05 eV but for two reaction energies (0.13 and 0.28 eV), whose searches probably found different products. The other 2 weren't compared.", "In a random 44 steps with a whole barrier, a harder search from another seed moved that by a mean 0.04 eV (3%), and lowered no highest saddle by over 0.05 eV, but in two it found only a barrier 0.3 or 0.5 eV (5 or 48%) higher. Of eight with a partial or stray path, it lowered one by 1.05 eV (75% of those barriers' mean). Of 11 with no barrier, it gave a saddle in one. ", "Energies are electronic ones, extrapolated to no smearing, with no zero-point, thermal or entropy terms and no spin–orbit coupling. They hold for this slab and coverage, and the slab's size wasn't varied for this case."], "reacting_bonds": {"mechanism_searched": "The reacting Ge atom gains Cl, and the Ge atom from which it parts gains H.", "site_and_mechanism": "directly", "bonds_to_form": ["Ge72–Cl77", "Ge46–H78"], "bonds_to_break": ["Cl77–H78", "Ge72–Ge46"]}, "outcome": "One saddle was found on the path.", "values": [{"quantity": "barrier", "definition": "The energy of the saddle less that of the adsorbed complex. The path itself starts 0.26 eV above the latter, and no barrier between those two was calculated.", "eV": {"r²SCAN+rVV10": 1.56, "CCSD(T) on a cluster": 1.89, "HSE06-D3(BJ)": 1.69, "rev-vdW-DF2": 1.48, "RPBE": 1.76, "ωB97M-V on a cluster": 1.81, "r²SCAN+rVV10 on a finer k-mesh": 1.56}, "agreement": "The slab's 3 methods with dispersion span 0.21 eV, or 13% of r²SCAN+rVV10's value.", "zero_point_term_to_add_eV": {"r²SCAN+rVV10": -0.06}}, {"quantity": "saddle's energy from the gas", "definition": "The energy of the saddle less that of the reactants apart. It's negative where the saddle lies below the gas's level.", "eV": {"CCSD(T) on a cluster": 1.54, "HSE06-D3(BJ)": 1.26, "rev-vdW-DF2": 1.08, "RPBE": 1.63, "ωB97M-V on a cluster": 1.44}, "zero_point_term_to_add_eV": {"r²SCAN+rVV10": -0.02}}, {"quantity": "reverse barrier", "definition": "The energy of the saddle less that of the path's end.", "eV": {"r²SCAN+rVV10": 1.58, "CCSD(T) on a cluster": 1.91, "HSE06-D3(BJ)": 1.62, "rev-vdW-DF2": 1.46, "RPBE": 1.89, "ωB97M-V on a cluster": 1.87, "r²SCAN+rVV10 on a finer k-mesh": 1.58}, "agreement": "The slab's 3 methods with dispersion span 0.16 eV, or 10% of r²SCAN+rVV10's value.", "zero_point_term_to_add_eV": {"r²SCAN+rVV10": -0.06}}, {"quantity": "adsorption energy", "definition": "The energy of the adsorbed complex less that of the reactants apart. It's negative where the gas binds, before it reacts. Only places near the reacting sites were searched.", "eV": {"r²SCAN+rVV10": -0.41, "CCSD(T) on a cluster": -0.35, "HSE06-D3(BJ)": -0.42, "rev-vdW-DF2": -0.4, "RPBE": -0.12, "ωB97M-V on a cluster": -0.37, "r²SCAN+rVV10 on a finer k-mesh": -0.41}, "agreement": "The slab's 3 methods with dispersion agree on the sign, and span 0.02 eV, or 5% of r²SCAN+rVV10's value. RPBE, without dispersion, has the same sign as r²SCAN+rVV10.", "zero_point_term_to_add_eV": {"r²SCAN+rVV10": 0.04}}, {"quantity": "reaction energy", "definition": "The energy of the products apart less that of the reactants apart. It's negative where the step releases energy. The surface after was relaxed from this path's end, and may not be in its lowest form.", "eV": {"r²SCAN+rVV10": -0.19, "CCSD(T) on a cluster": -0.08, "HSE06-D3(BJ)": -0.04, "rev-vdW-DF2": -0.13, "RPBE": -0.43, "ωB97M-V on a cluster": -0.14, "r²SCAN+rVV10 on a finer k-mesh": -0.18}, "agreement": "The slab's 3 methods with dispersion agree on the sign, and span 0.15 eV, or 79% of r²SCAN+rVV10's value. RPBE, without dispersion, has the same sign as r²SCAN+rVV10.", "zero_point_term_to_add_eV": {"r²SCAN+rVV10": 0.04}}, {"quantity": "reaction energy before anything leaves", "definition": "The energy of the path's end less that of the reactants apart.", "eV": {"r²SCAN+rVV10": -0.43, "CCSD(T) on a cluster": -0.37, "HSE06-D3(BJ)": -0.36, "rev-vdW-DF2": -0.37, "RPBE": -0.26, "ωB97M-V on a cluster": -0.44, "r²SCAN+rVV10 on a finer k-mesh": -0.43}, "agreement": "The slab's 3 methods with dispersion agree on the sign, and span 0.07 eV, or 16% of r²SCAN+rVV10's value. RPBE, without dispersion, has the same sign as r²SCAN+rVV10.", "zero_point_term_to_add_eV": {"r²SCAN+rVV10": 0.04}}, {"quantity": "desorption energy of what leaves", "definition": "The energy of the products apart less that of the path's end. It includes the surface's relaxation afterwards, and no barrier to it was searched for.", "eV": {"r²SCAN+rVV10": 0.25, "CCSD(T) on a cluster": 0.29, "HSE06-D3(BJ)": 0.32, "rev-vdW-DF2": 0.24, "RPBE": -0.17, "ωB97M-V on a cluster": 0.3, "r²SCAN+rVV10 on a finer k-mesh": 0.25}, "agreement": "The slab's 3 methods with dispersion agree on the sign, and span 0.08 eV, or 32% of r²SCAN+rVV10's value. RPBE, without dispersion, has the opposite sign to r²SCAN+rVV10.", "zero_point_term_to_add_eV": {"r²SCAN+rVV10": -0.01}}], "notes": ["A separate search over sites and conformers found no product of this equation alone that lies more than 0.05 eV below this path's."], "states": {"about": "All of these are r²SCAN+rVV10's, unless a key names another method. An atom's number is its place in the cell, and a bonded neighbour is any atom within about 1.3 times the sum of the covalent radii, which at a saddle can be a mere contact. Energies count from the surface before the step, with any arriving gas far away. An imaginary wavenumber is from DFT's curvature along a direction that the optimiser's model gave, so its size is roughly a lower limit. Stiff vibrations are the harmonic ones above 1300 cm⁻¹, of the atoms around the reacting bonds alone. A slab's gap and edges are those of the whole thin slab at its k-points, surface states and underside included, so they aren't the material's own. Those points omit Γ, so they can overstate even the slab's gap, and serve only to compare states. Where a molecule has no bound empty level, its LUMO is a state of its box. The dipole is the whole cell's, and is positive where its positive end is on top. Bader's charges are left out where their basins were doubtful, and on a slab with covalent bonds between like atoms, where their signs can mislead. Hirshfeld's are on another scale, and are usually several times smaller. ", "in_order": [{"state": "the surface before the step", "is": "a minimum", "lengths_Å": {"Ge72–Ge46": 2.43}, "stiff_vibrations_per_cm": [2079, 2137, 3752], "bonded_neighbours_Å": {"Ge46": "Ge72 2.43, Ge40 2.44, Ge39 2.44, Ge37 2.44", "Ge72": "H74 1.53, H73 1.54, O75 1.79, Ge46 2.43"}, "hirshfeld_charges_e": {"Ge46": -0.01, "Ge72": 0.29}, "gap_eV": {"r²SCAN+rVV10": 1.49, "HSE06-D3(BJ)": 1.82}, "band_edges_from_the_vacuum_eV": {"r²SCAN+rVV10": {"highest_filled": -4.89, "lowest_empty": -3.41}, "HSE06-D3(BJ)": {"highest_filled": -5.07, "lowest_empty": -3.25}}, "dipole_e_Å": -0.14}, {"state": "the arriving gas", "is": "a molecule of HCl", "lengths_Å": {"Cl77–H78": 1.28}, "stiff_vibrations_per_cm": [2979], "bonded_neighbours_Å": {"Cl77": "H78 1.28", "H78": "Cl77 1.28"}, "hirshfeld_charges_e": {"Cl77": -0.11, "H78": 0.11}, "homo_lumo_gap_eV": {"r²SCAN+rVV10": 7.79, "HSE06-D3(BJ)": 8.3}}, {"state": "the adsorbed complex", "is": "a minimum off the path, the lowest that was found with the gas whole, which may lie at another site", "energy_eV": -0.41, "lengths_Å": {"Cl77–H78": 1.32, "H78–O75": 1.67, "Cl77–O75": 2.99}, "stiff_vibrations_per_cm": [2096, 2146, 2326, 3750], "bonded_neighbours_Å": {"O75": "H76 0.97, Ge72 1.82", "Cl77": "H78 1.32", "H78": "Cl77 1.32"}, "hirshfeld_charges_e": {"O75": -0.26, "Cl77": -0.16, "H78": 0.06}, "gap_eV": {"r²SCAN+rVV10": 1.48, "HSE06-D3(BJ)": 1.82}, "dipole_e_Å": -0.36}, {"state": "the path's start", "is": "a minimum", "energy_eV": -0.15, "lengths_Å": {"Ge72–Cl77": 3.83, "Ge46–H78": 4.56, "Cl77–H78": 1.29, "Ge72–Ge46": 2.44}}, {"state": "the saddle", "is": "a saddle", "lengths_Å": {"Ge72–Cl77": 2.75, "Ge46–H78": 1.81, "Cl77–H78": 1.86, "Ge72–Ge46": 2.83}, "angles_deg": {"H78–Cl77–Ge72": 39, "Ge46–Ge72–Cl77": 80, "Cl77–H78–Ge46": 155, "Ge72–Ge46–H78": 37}, "imaginary_wavenumber_per_cm": 603, "stiff_vibrations_per_cm": [1307, 2177, 2231, 3690], "bonded_neighbours_Å": {"Ge46": "H78 1.81, Ge39 2.45, Ge37 2.45, Ge40 2.46, Ge72 2.83", "Ge72": "H74 1.51, H73 1.51, H78 1.76, O75 1.80, Cl77 2.75, Ge46 2.83", "Cl77": "Ge72 2.75", "H78": "Ge72 1.76, Ge46 1.81"}, "hirshfeld_charges_e": {"Ge46": 0.06, "Ge72": 0.37, "Cl77": -0.26, "H78": -0.03}, "gap_eV": {"r²SCAN+rVV10": 1.49, "HSE06-D3(BJ)": 1.82}, "dipole_e_Å": -0.24}, {"state": "the path's end", "is": "a minimum", "energy_eV": -0.43, "lengths_Å": {"Ge72–Cl77": 2.16, "Ge46–H78": 1.54, "Cl77–H78": 3.25, "Ge72–Ge46": 4.54}, "stiff_vibrations_per_cm": [2063, 2155, 2197, 3745], "bonded_neighbours_Å": {"Ge46": "H78 1.54, Ge39 2.44, Ge40 2.44, Ge37 2.44", "Ge72": "H74 1.52, H73 1.52, O75 1.77, Cl77 2.16", "Cl77": "Ge72 2.16", "H78": "Ge46 1.54"}, "hirshfeld_charges_e": {"Ge46": 0.05, "Ge72": 0.43, "Cl77": -0.14, "H78": -0.07}, "gap_eV": {"r²SCAN+rVV10": 1.48, "HSE06-D3(BJ)": 1.82}, "dipole_e_Å": 0.21}, {"state": "the surface after the step", "is": "a minimum", "lengths_Å": {"Ge46–H78": 1.54}, "stiff_vibrations_per_cm": [2037], "bonded_neighbours_Å": {"Ge46": "H78 1.54, Ge40 2.44, Ge39 2.44, Ge37 2.44", "H78": "Ge46 1.54"}, "hirshfeld_charges_e": {"Ge46": 0.05, "H78": -0.06}, "gap_eV": {"r²SCAN+rVV10": 1.49, "HSE06-D3(BJ)": 1.82}, "band_edges_from_the_vacuum_eV": {"r²SCAN+rVV10": {"highest_filled": -4.69, "lowest_empty": -3.2}, "HSE06-D3(BJ)": {"highest_filled": -4.87, "lowest_empty": -3.05}}, "dipole_e_Å": 0.0}, {"state": "the leaving gas", "is": "a molecule of GeH₃OCl", "lengths_Å": {"Ge72–Cl77": 2.15}, "stiff_vibrations_per_cm": [2153, 2205, 3807], "bonded_neighbours_Å": {"Ge72": "H74 1.52, H73 1.52, O75 1.77, Cl77 2.15", "Cl77": "Ge72 2.15"}, "hirshfeld_charges_e": {"Ge72": 0.43, "Cl77": -0.18}, "homo_lumo_gap_eV": {"r²SCAN+rVV10": 6.86, "HSE06-D3(BJ)": 7.66}}]}, "structures": {"about": "Positions in Å of the reacting groups and the atoms that hold them, with the vacuum along +z. The minima and saddles are r²SCAN+rVV10's. The slab is periodic in its plane, so two bonded atoms may be printed a cell apart.", "the path's start": "Ge37 2.01 8.08 14.07; Ge39 4.01 4.63 14.05; Ge40 6.00 8.09 14.07; Ge46 4.02 6.93 14.89; Ge72 3.90 6.82 17.32; H73 5.09 6.06 17.92; H74 3.69 8.18 17.98; O75 2.38 5.94 17.69; H76 2.44 5.01 17.43; Cl77 7.03 8.64 18.56; H78 7.53 7.86 17.66", "the saddle": "Ge37 1.97 8.09 14.11; Ge39 4.02 4.58 14.09; Ge40 6.05 8.10 14.11; Ge46 4.01 6.92 14.81; Ge72 3.42 6.71 17.57; H73 4.18 5.72 18.43; H74 2.85 8.02 18.05; O75 1.95 5.83 17.01; H76 2.08 4.87 17.04; Cl77 5.83 8.02 17.69; H78 4.67 7.25 16.46", "the path's end": "Ge37 2.01 8.08 14.04; Ge39 4.00 4.62 14.11; Ge40 6.01 8.08 14.06; Ge46 4.00 6.94 14.85; Ge72 4.40 5.57 19.16; H73 4.62 4.87 20.50; H74 3.40 6.72 19.16; O75 3.81 4.45 17.93; H76 4.47 3.78 17.69; Cl77 6.32 6.31 18.54; H78 3.98 6.98 16.39"}, "run_times": ["relaxations with the learned potential PET-MAD and D3(BJ) (76 atoms): 77 s on 8 vCPUs (AMD EPYC).", "search for the step's paths with the learned potential PET-MAD and D3(BJ) (78 atoms): 1,537 s on 16 vCPUs (AMD EPYC).", "starts for a second search with the learned potential PET-MAD and D3(BJ) (78 atoms): 256 s on 8 vCPUs (AMD EPYC).", "searches for saddles and their ends with a learned potential, and not DFT (78 atoms): 104 s on one shared H100.", "single points on a second search's paths with the learned potential PET-MAD and D3(BJ) (78 atoms): 53 s on 4 vCPUs (Intel Xeon).", "search for the lowest product with the learned potential PET-MAD and D3(BJ) (78 atoms): 99 s on 16 vCPUs (AMD EPYC).", "first guesses at the step's saddles with the learned potential PET-MAD and D3(BJ) (78 atoms): 311 s on 16 vCPUs (AMD EPYC).", "relaxations with a learned potential, and not DFT (72 atoms): 18 s on one shared H100.", "checks of the proposed structures with the learned potential PET-MAD and D3(BJ) (78 atoms): 34 s on 8 vCPUs (Intel Xeon).", "single points of a molecule or a capped cluster in HSE06-D3(BJ), ωB97M-V, r²SCAN+rVV10, in a triple-zeta basis, in PySCF, 4 runs (2 to 18 atoms): 6 to 199 s each on 8 vCPUs (AMD EPYC).", "CCSD(T) of a molecule or a capped cluster in a triple-zeta basis, with MP2 in a quadruple-zeta one, in PySCF, 2 runs (14 to 18 atoms): 357 to 1,778 s each on 16 vCPUs (Intel Xeon).", "CCSD(T) of a molecule or a capped cluster in a triple-zeta basis, with MP2 in a quadruple-zeta one, in PySCF, 2 runs (2 to 6 atoms): 8 to 39 s each on 8 vCPUs (AMD EPYC).", "single points of a molecule or a capped cluster in HSE06-D3(BJ), ωB97M-V, r²SCAN+rVV10, in a triple-zeta basis, in PySCF, 3 runs (20 atoms): 140 to 213 s each on 16 vCPUs (AMD EPYC, Intel Xeon).", "CCSD(T) of a molecule or a capped cluster in a triple-zeta basis, with MP2 in a quadruple-zeta one, in PySCF, in which at least one calculation stopped for want of memory, 3 runs (20 atoms): 72 to 81 s each on 16 vCPUs (AMD EPYC, Intel Xeon).", "CCSD(T) of a molecule or a capped cluster in a triple-zeta basis, with MP2 in a quadruple-zeta one, in PySCF, 3 runs (20 atoms): 1,840 to 2,572 s each on 32 vCPUs (AMD EPYC, Intel Xeon)."]}